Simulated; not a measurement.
{"formula": "Ba4Zn3Ge", "space_group": "Pmm2", "property": "magnetic ground state among collinear orders", "method": {"name": "r²SCAN", "program": "dft", "known_error": "On metals with no moment on V to Ni or in an f shell in our tests, it told rightly whether a magnet has a net moment or is an antiferromagnet in 4 of 7, gave moments to 7 of 18 that have no magnetic order, and made weak magnets' moments several times too large. Its competing phases and elements may have used any of our builds. Put on one zero, their energies agreed within 0.13 meV per atom in nine of ten, but about one magnetic run in fifty ended in another state."}, "notes": ["The moments are spins alone, and a site's is that within a sphere whose radius is about 0.4 of its atom's shortest bond.", "A label such as Ba3 counts that element's sites, in the structure's order.", "The polarisation is averaged over about 0.1 eV."], "caution": "Some of these results are doubtful; see the notes after them.", "structure": {"cell": {"a": 4.609, "b": 4.89, "c": 12.542}, "sites": [["Ba", "1a", 0, 0, 0], ["Ba", "1b", 0, 0.5, 0.4979], ["Ba", "1c", 0.5, 0, 0.7294], ["Ba", "1d", 0.5, 0.5, 0.2061], ["Zn", "1a", 0, 0, 0.306], ["Zn", "1b", 0, 0.5, 0.809], ["Zn", "1c", 0.5, 0, 0.3989], ["Ge", "1d", 0.5, 0.5, 0.9254]], "relaxed_in": "r²SCAN", "starting_structure": "a calculated one from the Alexandria database"}, "values": {"magnetic_order": "ferromagnetic", "kind_of_order_is_decided_in_this_method": false, "net_moment_μB_per_formula_unit": 0.38, "magnetisation_T": 0.016, "site_moments_μB": {"Ba3": 0.04, "Ba4": 0.04}, "spin_polarisation_at_fermi_level_percent": 6, "list_of_orders": [{"order": "parallel spins", "energy_meV_per_magnetic_atom": 0}, {"order": "no moments", "energy_meV_per_magnetic_atom": 6.3}]}, "ground_state": {"method": "r²SCAN", "program": "dft", "energy_above_hull_meV_per_atom": 71}, "notes_on_the_results": {"notes": ["By their coarse meshes of k-points, the list's energies can be several meV off.", "The magnetic order is undecided, since no order with opposed spins was tried. The values are for parallel spins. DFT often gives a metal weak moments that the real one lacks, so this one's may not be real.", "This is the lowest state found from two collinear starts. The list's distances and energies, per magnetic atom, are from rougher runs with fewer k-points, on the structure relaxed from parallel spins. With the two compared states relaxed and with the full k-points, the best other state lies 4.4 meV per magnetic atom higher. Most of the moment lies outside the spheres of the atoms that count as magnetic, so these energies aren't couplings between those atoms' spins. The atoms that count as magnetic here are 2/3 of the Zn."]}}